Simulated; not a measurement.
{"property": "adsorption energy", "adsorbate": "GeH4", "adsorbate_name": "germane", "adsorbate_formula": "H4Ge", "surface": "bare RuAl(110)", "series": ["Adsorption of the hydrides of Ge, As, Se and Br on bare RuAl(110), changing the element", "Adsorption of the compounds MH4 on bare RuAl(110), changing the central atom M", "Adsorption of GeH4 on bare silicides and aluminides, changing the compound"], "definition": "The energy of the slab with one adsorbate, less those of the relaxed clean slab and the free adsorbate, so that a negative one means binding. It has no zero-point, thermal or spin–orbit term.", "method": "Plane-wave PAW DFT, with a dipole correction and Gaussian smearing of 0.2 eV, extrapolated to none. r²SCAN+rVV10 relaxed the slabs at a cutoff of 570 eV with a shifted 2×2 mesh, and their energies are single points with a Γ-centred 3×3 mesh. rev-vdW-DF2, vdW-DF2 and RPBE each relaxed the lowest structure and its references again, with no search of its own (so a looser form may be lower in it) and with the slab scaled to its own lattice, at 510 eV (570 for vdW-DF2). The free adsorbate is in a box, at Γ with 0.01 eV of smearing. The DFT code's cutoffs are the middle of a smooth edge, and its single points have its search for lower electronic states. The slab's runs have no spin, though r²SCAN+rVV10 would lower the clean one's free energy at this smearing by 0.04 eV by making it magnetic, which is probably an artefact.", "slab": "The slab was cut from the bulk crystal, with 4 atomic layers. The lowest 2 are held at the bulk's places. Its cell has 32 Ru and 32 Al, and one adsorbate on one side, which is 1.00 per nm².", "search": "The learned potential PET-MAD with D3 and another learned potential proposed poses from 208 starts and 48 further moves. DFT took a few steps in 8 trials, and went on to relax 4. The search was for the whole molecule, and didn't look for its reactions, whose products may lie much lower. Starts were put in contact, so a barrier may lie between the gas and a structure here.", "known_errors": "Against 21 measured energies of atoms, CH₃, CO and NO on late transition metals, most at a higher coverage than ours, r²SCAN+rVV10 failed our check. It missed them by 0.55 eV on average (23% of their mean), always binding too strongly, and changes between like cases by 0.14 eV (38%). The other methods' errors in the energies were 20% in rev-vdW-DF2, 8% in vdW-DF2 and 8% in RPBE. For CO and NO alone r²SCAN+rVV10's error was 51%, and it put CO on another site on 4 of 5 metals where it is measured on top. None of those adsorbates had Ge. Against the RPA on its own structures, on Cu, Ru, Mo and TiN, r²SCAN+rVV10 bound molecules more strongly by 0.42 eV on average (44%, in 38 cases), and atoms and radicals by 0.45 eV (12%, in 17). rev-vdW-DF2 did so by 21% and 13%. In 70 random cases, two searches that were at least as thorough as this one differed by over 0.05 eV in five (by up to 1.2 eV, or about 50%), and in a sixth only one of them found a minimum with the molecule whole. So a lower structure is missed in a few per cent or more. In 25 cases, 1.3 to 2 times the area moved the energy by 0.02 eV on average (1%), and 0.19 at most. On ten metallic faces two more held layers moved CO's and O's energies by 0.06 eV on average (2%), and by 0.13 at most.", "outcome": "No start stayed whole when DFT relaxed it, even one that began with no bond to the surface, so there is no value for the whole adsorbate. The rest is for the lowest product of those starts or of the same at other sites, which needn't be the lowest that there is.", "energy_of_that_product_eV": {"r²SCAN+rVV10": -3.28, "rev-vdW-DF2": -2.95, "vdW-DF2": -1.82, "RPBE": -2.29}, "agreement": "The 4 functionals agree on the sign. They span 1.46 eV, or 45% of r²SCAN+rVV10's value.", "in_r²SCAN+rVV10": {"geometry": {"about": "A bond here is a distance within 0.4 Å of the sum of two covalent radii, or 0.3 Å with H.", "binding": "It is split into GeH2 (bonded to the surface's Ru) and 2 × H (bonded to the surface's Ru). Within the adsorbate 2 Ge–H bonds opened.", "bonds_to_the_surface": {"adsorbate Ge (which had bonds to 4 H) to surface Ru": {"ang": [2.48, 2.48], "bond_index_ICOBI": [0.61, 0.6]}, "adsorbate H (which had bonds to 1 Ge) to surface Ru": {"ang": [1.76, 1.77, 1.86, 1.86], "bond_index_ICOBI": [0.29, 0.29, 0.23, 0.23]}}, "height_of_its_lowest_Ge_over_the_outermost_Al_and_Ru_ang": 2.06, "its_most_changed_bonds_free_and_adsorbed_ang": {"Ge–H": [[1.519, 1.545], [1.519, 1.544]]}, "largest_move_in_the_slab_but_for_H_ang": {"Ru": 0.12}, "shortest_distance_to_its_periodic_images_ang": 6.0}, "rVV10's_term_within_the_whole_eV": -0.28, "bader_charges_e": {"net_on_the_adsorbate's_atoms": -0.71, "at_its_closest_bonds_before_and_after": {"adsorbate Ge (which had bonds to 4 H)": [1.32, 0.69], "adsorbate H (which had bonds to 1 Ge)": [-0.33, -0.37], "surface Ru": [-1.84, -1.68]}}, "dipole_of_the_free_adsorbate_debye": 0.0, "work_function_clean_and_covered_eV": [4.82, 4.95], "d_band_centre_of_the_clean_site_from_the_fermi_level_eV": {"Ru": -0.92}, "structure": {"about": "In Å, from the slab's nearest atom, with z along the outward normal.", "cell_ang": [[11.907, 0.0, 0.0], [-5.954, 8.42, 0.0], [0.0, 0.0, 23.0]], "adsorbate": ["Ge -1.52 -0.06 1.96", "H -1.55 -1.29 2.89", "H 1.43 -0.35 0.97", "H -1.50 1.13 2.94", "H -4.47 -0.34 0.97"], "nearest_atoms_of_the_slab": ["Ru 0.00 0.00 0.00", "Ru -3.04 0.01 0.00", "Ru -5.98 0.00 -0.07", "Ru 2.94 0.00 -0.07", "Al 1.46 -2.14 -0.11", "Al -4.49 -2.13 -0.12", "Al -4.50 2.13 -0.12", "Al 1.46 2.13 -0.12", "Al -1.52 -2.09 -0.14", "Al -1.52 2.09 -0.13", "Al -4.52 0.01 -2.21", "Al 1.48 0.01 -2.21", "Al 4.43 -2.09 -0.11"]}}, "as_the_other_functionals_relaxed_it": {"rev-vdW-DF2": {"lattice_longer_by_percent": 0.5, "bond_from_its_Ge_to_Ru_ang": 2.5}, "vdW-DF2": {"lattice_longer_by_percent": 2.7, "bond_from_its_Ge_to_Ru_ang": 2.57}, "RPBE": {"lattice_longer_by_percent": 1.5, "bond_from_its_Ge_to_Ru_ang": 2.52}}, "orbital_levels_from_the_vacuum_eV": {"about": "An empty level within 1.2 eV of the vacuum is left out.", "r²SCAN+rVV10": {"free_adsorbate": {"highest_filled": -8.66}}}, "runs_below": "They are those on the slab with its adsorbate, and any that ran out of memory. The references' had like inputs, and are left out with their warnings. The first steps were stopped after six on purpose, which the DFT code can call a failure.", "run_times": ["relaxations with a learned potential, and not DFT (69 atoms): 33 s on one shared H100.", "search for poses with the learned potential PET-MAD-S 1.6.0 and D3 (69 atoms): 685 s on 16 vCPUs (AMD EPYC).", "r²SCAN+rVV10 first steps from several poses in the DFT code, 3 runs (69 atoms): 99 to 277 s each on 8 vCPUs (AMD EPYC, Intel Xeon).", "r²SCAN+rVV10 relaxation, 4 runs (69 atoms): 118 to 368 s each on 8 vCPUs (AMD EPYC).", "r²SCAN+rVV10 single point (69 atoms): 385 s on 8 vCPUs (AMD EPYC).", "rev-vdW-DF2 relaxation (69 atoms): 89 s on 8 vCPUs (Intel Xeon).", "rev-vdW-DF2 single point (69 atoms): 54 s on 8 vCPUs (Intel Xeon).", "vdW-DF2 relaxation (69 atoms): 162 s on 8 vCPUs (AMD EPYC).", "vdW-DF2 single point (69 atoms): 52 s on 8 vCPUs (AMD EPYC).", "RPBE relaxation (69 atoms): 107 s on 8 vCPUs (Intel Xeon).", "RPBE single point (69 atoms): 76 s on 8 vCPUs (Intel Xeon)."]}